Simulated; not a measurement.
{"formula": "KNa2YSi6O15", "space_group": "Imma", "property": "point defect", "of": {"defect": "Al on Si's site", "site": ["Si", "16j", 0.1722, 0.1456, 0.4686]}, "method": {"name": "HSE06 supercell at one k-point, with the atoms held where r²SCAN left them after a search in PBEsol, and corrected for its size", "program": "VASP 6.6.1, with our DFT code for the band gap and the permittivities, and pydefect 0.10.1 for the correction"}, "notes": ["Charges from +1 to −1 were calculated, in a supercell of 100 atoms whose images lie 10.1 Å apart. There, at one mean-value k-point, away from Γ, VASP relaxed twelve defect structures with PBEsol, and then, with r²SCAN, the best at each charge that the defect held. A relaxation stops, often at its first step in the second functional, once it is predicted to gain under 4 meV more in the first or 8 meV in the second, and that gain is counted. One that runs out of steps may have up to 50 meV left. The size correction (after Kumagai and Oba) uses a static permittivity of 5.8 to 7.6 by axis. Of two sites it is on the one that is lowest at a charge of −1, by 0.15 eV in PBEsol. Its other charges were started only there, and on another site its levels may differ.", "Only the nearest neighbours are listed, so longer bonds may be left out.", "The remaining notes are on the crystal's structure and ground state.", "The gap in r²SCAN is typically 20 to 30% too narrow, by our tests."], "caution": "Some of these results are doubtful; see the notes after them.", "values": {"host_band_gap_eV": 6.71, "stable_charges": [0, -1], "transition_levels": [{"charges": "0/-1", "above_valence_band_eV": 1.5, "below_conduction_band_eV": 5.21}]}, "structure": {"cell": {"a": 8.567, "b": 14.973, "c": 10.611}, "sites": [["K", "4e", 0, 0.25, 0.1803], ["Na", "8g", 0.25, 0.508, 0.25], ["Y", "4a", 0, 0, 0], ["Si", "8h", 0, 0.15, 0.7154], ["Si", "16j", 0.1722, 0.1456, 0.4686], ["O", "4e", 0, 0.25, 0.7749], ["O", "8h", 0, 0.0724, 0.8163], ["O", "8h", 0, 0.1202, 0.408], ["O", "8i", 0.2043, 0.25, 0.429], ["O", "16j", 0.1526, 0.1391, 0.6218], ["O", "16j", 0.1906, 0.0862, 0.0847]], "relaxed_in": "r²SCAN", "starting_structure": "a calculated one from the Materials Project"}, "ground_state": {"method": "r²SCAN", "program": "our DFT code", "energy_above_hull_meV_per_atom": 0, "magnetic_order": "none"}, "notes_on_the_results": {"notes": ["VASP then ran HSE06 on two of the defect's structures and on the perfect cell, with the atoms held. Those are the states that were stable in r²SCAN or might become so, and the hybrid hasn't tested any other charge. The valence-band top is the perfect cell's highest level, moved by r²SCAN's step from its k-point to the true top, and the gap of 6.7 eV is HSE06's by our DFT code.", "As the Fermi level rises through the gap, the defect's charge goes from 0 to −1. (0/−1) lies 1.50 eV above the valence-band top and 5.21 eV below the conduction-band bottom. No positive state was found to be stable in the gap.", "Counting from the valence-band top, the study from r²SCAN's energies, in the same gap, has (0/−1) at 1.55 eV.", "At a charge of −1, it has 4 O at 1.70 to 1.77 Å, where Si had 4 O at 1.58 to 1.65 Å. At a charge of 0, with one unpaired electron and 84% of the atoms' spin on one O, it has 4 O at 1.72 to 1.77 Å, where Si had 4 O at 1.58 to 1.65 Å.", "At a charge of 0, HSE06 leaves a force of 0.9 eV/Å, net of any in the perfect cell, on an atom, so that state might gain up to some tenths of an eV by relaxing.", "HSE06 often makes so wide a gap too narrow, by a few tenths of an eV or, in the widest, by over 2 eV, so levels may lie further from one edge or both than is given, and one just inside the true gap may be missed."], "on_the_method": {"known_error": "Only two deep acceptors' levels were checked, which were 0.06 and 0.13 eV deeper than measured."}}, "run_times": {"this_property": ["Our DFT code, r²SCAN single point (50 atoms, 16 k-points): 23 s on 4 vCPUs (AMD EPYC).", "Our DFT code, HSE06 single point with band energies (50 atoms, 16 k-points, bands at 2 k-points): 3.1 min on 32 vCPUs (AMD EPYC).", "Our DFT code, r²SCAN single point with band energies (50 atoms, 36 k-points, bands at 4 k-points): 26 s on 16 vCPUs (AMD EPYC).", "Our DFT code, r²SCAN DFPT Γ-point phonons, permittivity and Born charges with their ground state (50 atoms, 16 k-points, further k-points of its own for the field's response): 2.2 min on 16 vCPUs (AMD EPYC).", "pydefect, finite-size charge corrections, 12 runs: 2 to 4 s each on 4 vCPUs, summing to 34 s.", "Its runs, timed or not, include those on the perfect crystal, and the semilocal search for the defect's structures."]}}